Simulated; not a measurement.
{"material": "amorphous In₇₁Sn₁₈Al₁₁ oxide", "nominal_atomic_percent": {"Al": 4.25, "In": 27.41, "O": 61.39, "Sn": 6.95}, "how_its_cells_were_made": "The learned potential PET-MAD-S 1.6 cooled 6 melts of about 101 atoms (starting temperature 3200 to 3600 K) at 72 to 220 K/ps, with its pressure corrected to DFT's, to 45% of their starting temperature, and then to 300 K in a few ps. VASP, in r²SCAN+rVV10 without spin, then relaxed each glass's atoms and volume at 0 K. Springs kept the hot anions from pairing. So fast a quench leaves more disorder than a real glass has, and the composition may really crystallise or unmix.", "cell": "Number 6 of 6. One cell's values scatter about the glass's.", "atoms_in_the_cell": {"Al": 5, "In": 27, "O": 62, "Sn": 7}, "structure": {"method": "A learned potential's quench, last relaxed in r²SCAN+rVV10 by our DFT code.", "cubic_cell_side_angstrom": 10.974, "positions_angstrom": {"Al": [[8.7, 2.33, 5.95], [9.08, 4.05, 8.56], [3.42, 5.71, 9.0], [10.09, 10.86, 0.32], [3.01, 1.69, 3.61]], "In": [[4.73, 10.54, 1.6], [2.12, 10.86, 10.52], [8.87, 5.66, 0.75], [4.23, 4.86, 2.71], [1.45, 9.74, 7.62], [7.34, 0.15, 3.94], [9.19, 10.12, 8.67], [3.44, 1.74, 6.92], [5.17, 8.22, 3.92], [3.81, 2.83, 0.23], [7.52, 8.99, 0.83], [10.15, 6.79, 6.43], [6.07, 4.62, 10.14], [5.63, 5.54, 6.51], [1.78, 9.57, 2.53], [0.26, 8.0, 0.14], [5.22, 8.59, 9.29], [3.95, 7.38, 0.94], [7.42, 6.09, 3.65], [7.4, 9.04, 6.26], [8.19, 2.01, 10.76], [0.74, 2.39, 1.89], [1.08, 5.6, 2.69], [10.95, 0.36, 5.1], [0.26, 1.8, 8.17], [6.54, 1.6, 7.91], [0.91, 3.54, 5.3]], "O": [[8.4, 4.09, 10.2], [3.65, 5.89, 7.23], [7.61, 8.8, 9.68], [4.4, 6.79, 9.97], [0.5, 7.56, 2.32], [10.68, 10.76, 7.12], [0.71, 0.37, 1.12], [0.98, 7.94, 6.65], [8.38, 2.73, 7.68], [5.57, 4.74, 4.39], [2.74, 5.72, 1.39], [4.84, 0.46, 7.6], [7.16, 6.39, 10.76], [2.57, 5.46, 4.22], [3.99, 4.12, 9.5], [9.09, 5.59, 7.79], [6.5, 5.81, 8.34], [5.71, 8.48, 7.36], [1.31, 1.71, 4.1], [3.69, 8.72, 2.54], [5.52, 3.35, 6.8], [3.61, 8.08, 5.39], [0.7, 5.42, 6.09], [6.83, 2.08, 3.11], [5.71, 9.93, 5.08], [0.31, 9.66, 3.95], [2.15, 8.93, 0.43], [6.6, 7.1, 5.27], [8.26, 0.0, 0.37], [9.58, 2.26, 1.46], [7.64, 10.75, 7.58], [8.07, 4.66, 2.34], [9.23, 1.31, 4.24], [7.12, 1.41, 5.73], [10.88, 9.71, 9.9], [8.93, 8.18, 7.48], [5.33, 9.02, 0.29], [10.45, 2.27, 6.21], [3.93, 0.76, 0.1], [10.91, 5.01, 0.95], [3.32, 9.13, 8.36], [3.14, 0.21, 2.76], [8.58, 9.53, 4.53], [4.18, 2.01, 4.83], [6.34, 2.37, 9.87], [5.45, 6.68, 2.53], [2.95, 3.0, 2.42], [9.51, 6.8, 4.44], [9.88, 9.34, 1.36], [1.92, 0.66, 8.68], [1.89, 2.95, 7.04], [1.65, 2.88, 10.97], [1.75, 6.08, 9.44], [10.91, 3.86, 3.38], [10.78, 3.71, 8.89], [5.27, 4.03, 1.06], [9.84, 6.82, 10.2], [8.17, 3.74, 4.96], [9.9, 1.07, 9.76], [8.3, 7.45, 2.15], [2.59, 10.78, 6.06], [6.46, 9.88, 2.51]], "Sn": [[0.9, 4.57, 10.27], [8.11, 6.94, 9.0], [8.8, 3.01, 3.13], [2.33, 6.62, 5.91], [6.02, 2.86, 4.87], [9.77, 8.43, 3.25], [4.26, 9.72, 6.57]]}}, "density": {"method": "The volume that VASP's r²SCAN+rVV10 gave after the learned potential's quench.", "known_error": "It was 4% from the measured density (root mean square) in 45 oxide glasses and dense films.", "g_per_cm3": 6.35}, "thermal_conductivity": {"method": "Calculated by the harmonic theory of Allen and Feldman, in r²SCAN+rVV10 without spin, by our plane-wave PAW DFT code. That relaxed the cell's atoms again at its volume, to 0.003 eV/Å, and found its force constants by perturbation theory, at 500 eV and Γ. They were interpolated to 4×4×4 wavevectors, with the long-ranged forces of the Born charges. A mode's diffusivity sums its couplings to the others by the heat flux, and we gave that sum's delta function a Gaussian's standard deviation of 1.1 meV, which is four spacings of the lower half of the modes. The modes have Bose–Einstein statistics, and the structure is frozen at every temperature. Anharmonicity, the long free paths of sound waves, any electrons' heat and a film's interfaces are left out.", "known_error": "It usually reads low, and it failed its check on films. For about 55 bulk oxide glasses at room temperature, it gave a median 0.8 of the measured value, and 0.65 to 1.1 for eight in ten. About a quarter of those were measured as diffusivities, which we multiplied by our own heat capacities. For 19 oxide and nitride films the median was 0.8 too, but that range was 0.5 to 1.6, and it predicted the changes between one laboratory's films no better than assuming none. In–Zn and In–Ga–Zn oxides read 0.45 to 0.75, and no oxide of Hf or Zr could be checked. Other temperatures are nearly unchecked, and the cold values can be much lower still, as Si₃N₄'s was at 100 K.", "at_300_k_w_per_m_k": 0.733, "along_x_y_and_z_at_300_k_w_per_m_k": [0.732, 0.728, 0.739], "by_temperature_w_per_m_k": {"100 K": 0.414, "150 K": 0.541, "200 K": 0.63, "250 K": 0.691, "300 K": 0.733, "400 K": 0.784, "500 K": 0.811, "600 K": 0.828}}, "dielectric_response": {"method": "Perturbation theory in r²SCAN+rVV10 by our DFT code, on a shifted 2×2×2 mesh, with the ions' part from the harmonic modes at Γ. One soft mode can dominate that part in a cell.", "known_error": "These weren't themselves checked against measurements. In 356 oxide cells both constants were a median 2% above those of a method in VASP, whose static constant erred by about 25% against measured oxides. That one was 1.6 to 1.8 times too high for five of nine films with much La or Zr, and only 0.4 to 0.6 of the four highest measured constants, those of Nb₂O₅, SrTa₂O₆, LaLuO₃ and a bismuth borate.", "electronic_dielectric_constant": 4.19, "static_dielectric_constant": 17.1, "mean_born_charges_e": {"Al": 2.76, "In": 3.27, "O": -2.08, "Sn": 3.87}}, "notes_on_the_results": {"remarks": ["2 of the 6 melts showed Bragg peaks at first, and ended amorphous only when cooled again, faster."]}, "run_times": ["r²SCAN+rVV10 relaxation, perturbation theory with a field and Allen–Feldman sums in our DFT code (101 atoms): 819 s on 16 vCPUs (AMD EPYC)."]}